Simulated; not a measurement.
{"formula": "YAg5Al2", "space_group": "Immm", "property": "relaxed structure and formation energy", "method": {"name": "r²SCAN", "program": "dft", "known_error": "On alloys and other crystals with few anions or none in our tests, it missed measured formation enthalpies by 0.05 eV per atom and volumes by 1.5% on average. Its competing phases and elements may have used any of our builds. Put on one zero, their energies agreed within 0.13 meV per atom in nine of ten, but about one magnetic run in fifty ended in another state."}, "notes": ["A learned potential took the relaxation's first steps, and DFT finished it. No distortion of lower symmetry was looked for, except any that an order of spins or orbitals brings, so the crystal may be unstable against one.", "The hull is built from a list of measured and predicted phases of these elements, in the same method. Most of those were relaxed by a learned potential and then loosely by DFT, which in a few left the potential's cell as it was.", "In our tests the cohesive energies of 22 transition metals missed by 0.4 eV per atom on average, and a compound carries its elements' errors in proportion.", "The states at the Fermi level are averaged over about 0.1 eV.", "A label such as Ag1 counts that element's sites, in the structure's order.", "The formation energy is relative to hcp Y (ferromagnetic in r²SCAN, unlike the real metal; the moments lower that metal by about 40 meV per Y atom), fcc Ag and fcc Al.", "Our list of phases has no other structure of this formula, so none was compared."], "values": {"formation_energy_eV_per_atom": -0.149, "energy_above_hull_meV_per_atom": 105, "cohesive_energy_eV_per_atom": 3.36, "band_gap_eV": 0.0, "states_at_fermi_level_per_eV_per_atom": 0.38, "unenhanced_sommerfeld_coefficient_mJ_per_K2_per_mol_of_atoms": 0.9, "density_g_per_cm3": 7.47, "volume_Å3_per_atom": 18.96, "magnetic_order": "none", "dimensions_of_bonding": 3, "is_polar": false, "nearest_neighbours_Å": {"Ag–Al": 2.57, "Y–Al": 3.19}, "neighbours": {"Y": "4 Al at 3.19 Å, 8 Ag at 3.29 Å and 2 Y at 3.65 Å", "Ag1": "2 Al at 2.69 Å and 8 Ag at 2.85 Å", "Ag2": "3 Al (1 at 2.57 and 2 at 2.72 Å), 6 Ag at 2.85 to 3.23 Å and 2 Y at 3.29 Å", "Al": "7 Ag (2 at 2.57, 1 at 2.69 and 4 at 2.72 Å) and 2 Y at 3.19 Å"}, "shortest_distances_of_other_pairs_Å": {"Al–Al": 3.65}, "lowest_mixture_of_other_formulas": [{"formula": "Y2Ag4Al3", "space_group": "C2/m", "share_of_atoms": 0.45, "formation_energy_eV_per_atom": -0.415, "structure_is_from": "our own calculations"}, {"formula": "YAg8Al4", "space_group": "I4/mmm", "share_of_atoms": 0.325, "formation_energy_eV_per_atom": -0.208, "structure_is_from": "OQMD"}, {"formula": "Ag", "share_of_atoms": 0.225}], "energy_above_that_mixture_meV_per_atom": 105}, "structure": {"cell": {"a": 3.645, "b": 7.85, "c": 10.604}, "sites": [["Y", "2a", 0, 0, 0], ["Ag", "2d", 0.5, 0, 0.5], ["Ag", "8l", 0, 0.206, 0.3606], ["Al", "4j", 0.5, 0, 0.2466]], "relaxed_in": "r²SCAN", "before_relaxation": {"source": "a calculated one from the Alexandria database", "space_group": "Immm", "cell": {"a": 3.735, "b": 7.843, "c": 10.648}, "sites": [["Y", "2a", 0, 0, 0], ["Ag", "2d", 0.5, 0, 0.5], ["Ag", "8l", 0, 0.2044, 0.3601], ["Al", "4j", 0.5, 0, 0.2464]]}}, "notes_on_the_results": {"notes": ["No lower state came from starting with parallel or opposed spins."]}, "run_times": {"relaxation_and_ground_state": ["The learned potential PET-MAD, first guess at the structure, which DFT may not use (8 atoms): 13 s on 4 vCPUs (AMD EPYC).", "r²SCAN single point, 7 runs (8 atoms): from 9 s (288 k-points, light settings) to 32 s (288 k-points, spin-polarised, light settings) on 4 vCPUs (Intel Xeon), summing to 2.0 min.", "r²SCAN single point, 3 runs (16 atoms, spin-polarised, light settings): from 10 s (160 k-points) to 13 s (144 k-points) on 16 vCPUs, summing to 35 s.", "r²SCAN relaxation (8 atoms, 288 k-points, 7 steps): 11 s on 16 vCPUs (AMD EPYC).", "r²SCAN single point with band energies (8 atoms, 288 k-points, bands at 262 k-points): 12 s on 16 vCPUs (Intel Xeon).", "Together these used 24 vCPU-minutes."]}}